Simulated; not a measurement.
{"formula": "AgMgInF6", "space_group": "P4_2nm", "property": "Seebeck coefficient against doping and temperature", "of": {"carriers": "holes"}, "method": {"name": "Boltzmann equation at a constant relaxation time, on HSE06's bands with spin–orbit coupling, as our own script fitted them to its levels and r²SCAN's", "program": "The DFT code and BoltzTraP2 26.3.1", "known_error": "In our only tests with gaps over 1 eV in r²SCAN, on three oxides and TiCoSb, whose gaps reach 2.2 eV, it fell short of all 14 measured coefficients, typically by a third. Our checks add no k-points between the lines that a note describes, so a value can occasionally be off by several times what they show, above all where many bands cross near an edge, as in a supercell."}, "notes": ["Each mass is that of one parabolic band with as many holes and the same conductivity or Seebeck coefficient.", "While one sign of carrier conducts, the coefficient depends on how the relaxation time changes with energy, and not on its length. The second set of values has scattering in proportion to the density of states, which in doped crystals missed measurements by more, nearly always falling short, and sometimes had the wrong sign.", "Doping only moves the Fermi level in the static crystal's bands, which is crude at 10²¹ per cm³. Phonon drag and polarons are left out, and whether the crystal can be so doped or so heated isn't calculated.", "The remaining notes are on the crystal's structure and ground state.", "r²SCAN puts Cu's and Ag's filled d levels too high, so such a compound's gap is typically 1 to 2 eV too narrow, and can close."], "caution": "Some of these results are doubtful; see the notes after them.", "values": {"net_doping_per_cm3": [1e+18, 1e+19, 1e+20, 1e+21], "seebeck_coefficient_microvolt_per_K": {"300 K": [813, 615, 416, 213], "600 K": [832, 634, 435, 232], "900 K": [838, 640, 441, 238]}, "seebeck_coefficient_with_scattering_by_density_of_states_microvolt_per_K": {"300 K": [843, 644, 446, 242], "600 K": [850, 652, 453, 249], "900 K": [849, 650, 451, 248]}, "seebeck_coefficient_by_axis_microvolt_per_K": {"a": {"300 K": [813, 615, 416, 213], "600 K": [832, 634, 435, 232], "900 K": [838, 640, 441, 238]}, "c": {"300 K": [null, null, null, null], "600 K": [null, null, null, null], "900 K": [null, null, null, null]}}, "conductivity_over_relaxation_time_1e18_per_ohm_m_s": {"300 K": [0.0065, 0.065, 0.65, 6.4], "600 K": [0.0057, 0.057, 0.57, 5.6], "900 K": [0.0047, 0.047, 0.47, 4.5]}, "conductivity_over_relaxation_time_by_axis_1e18_per_ohm_m_s": {"a": {"300 K": [0.0097, 0.097, 0.97, 9.6], "600 K": [0.0085, 0.085, 0.85, 8.3], "900 K": [0.0071, 0.071, 0.7, 6.8]}, "c": {"300 K": [null, null, null, null], "600 K": [null, null, null, null], "900 K": [null, null, null, null]}}, "fermi_level_below_the_valence_band_top_eV": {"300 K": [-0.2, -0.14, -0.08, -0.01], "600 K": [-0.42, -0.3, -0.18, -0.06], "900 K": [-0.66, -0.48, -0.3, -0.11]}, "conductivity_mass_in_electron_masses": {"300 K": [4.3, 4.3, 4.3, 4.4], "600 K": [4.9, 5.0, 5.0, 5.1], "900 K": [6.0, 6.0, 6.0, 6.2]}, "seebeck_mass_in_electron_masses": {"300 K": [12, 12, 12, 11], "600 K": [6.9, 6.9, 6.8, 6.3], "900 K": [4.8, 4.8, 4.8, 4.4]}, "highest_power_factor_over_relaxation_time_1e10_W_per_m_K2_s": {"300 K": 29, "600 K": 30, "900 K": 26}, "doping_at_that_power_factor_per_cm3": {"300 K": 1e+21, "600 K": 1e+21, "900 K": 1e+21}, "seebeck_coefficient_at_that_power_factor_microvolt_per_K": {"300 K": 213, "600 K": 232, "900 K": 238}, "gap_of_these_bands_eV": 3.55}, "structure": {"cell": {"a": 5.036, "c": 9.84}, "sites": [["Ag", "2a", 0, 0, 0], ["Mg", "2a", 0, 0, 0.3309], ["In", "2a", 0, 0, 0.6697], ["F", "4c", 0.1721, 0.1721, 0.4954], ["F", "4c", 0.2102, 0.2102, 0.1954], ["F", "4c", 0.2222, 0.2222, 0.8083]], "relaxed_in": "r²SCAN", "starting_structure": "a calculated one from the Alexandria database"}, "ground_state": {"method": "r²SCAN", "program": "dft", "energy_above_hull_meV_per_atom": 39, "magnetic_order": "none"}, "notes_on_the_results": {"notes": ["The bands are r²SCAN's, corrected by a fit to HSE06's own levels at 36 k-points. Near the edges the fit misses a point that is left out of it by about 1 meV, on average.", "The bands have a gap of 3.55 eV, against a gap of 2.05 eV in r²SCAN with spin–orbit coupling.", "Within 0.3 eV of their top, the valence bands have maxima at R (one valley, in one spin–orbit branch), at R (2 valleys, in one spin–orbit branch) and at X (2 valleys, 0.01 eV lower). Valleys with a barrier of under 15 meV between them count as one. Where the coupling parts the spins, a valley that is named for a point may lie beside it. Where two bands cross, the interpolation can make the crossing look like a valley.", "The sums count the calculated bands' states within 1.2 eV of the band edges, with BoltzTraP2's limit on the Fermi function's argument (fd._FD_XMAX) set to 60. For the second set, our script finds the mean squared velocity at each energy in bins of 0.005 meV, on up to eight randomly shifted k-meshes.", "BoltzTraP2 interpolated the bands from 513 k-points that symmetry leaves distinct, and misses further points near the edges by about 1 meV. The crystal's lattice planes lie up to 9.8 Å apart, so each k-point near a band edge was put on a line of 16 across the zone, at right angles to those planes. As a check, the sums were repeated with lines of half as many, and with a Fourier series that is smoother from one line to the next, each time with other random shifts. That changes the given tables of Seebeck coefficients and conductivities by 4% or less, with a coefficient's size taken as at least 86 μV/K and at most 500. Any that it changes by over 5%, or doesn't give, is null, as is an axis's coefficient wherever its conductivity is. So is any mass or power factor that rests on one, or itself changes by over 10%, or whose best doping isn't settled. The values along an axis are null wherever it conducts under 2% as well as the best, since the fit's errors of a few meV can exceed the bands' own dispersion along it.", "The values without an axis are for grains of all orientations side by side. It can conduct under 5% as well along c as it does at best, so the coefficient there is of little use.", "The highest power factor is sought among the dopings of 10¹⁷ to 10²¹ per cm³ that give the coefficient the carriers' own sign, and leave the Fermi level within 0.5 eV of the gap. At 300, 600 and 900 K it is still rising at one of those limits."]}, "run_times": {"this_property": ["r²SCAN+SOC single point with band energies, 6 runs (18 atoms, 75 k-points): from 21 s (bands at 6 k-points) to 51 s (bands at 63 k-points) on 16 vCPUs (Intel Xeon), summing to 3.1 min.", "Gaussian-process model of a hybrid's correction to the bands, 3 runs: 1 to 2 s each on 4 vCPUs (Intel Xeon), summing to 5 s.", "HSE06+SOC single point with band energies, 3 runs (18 atoms, 18 k-points, light settings): from 2.7 min (bands at 9 k-points) to 3.9 min (bands at 12 k-points) on 16 vCPUs (Intel Xeon), summing to 9.5 min.", "r²SCAN+SOC single point with band energies, 4 runs (18 atoms, 75 k-points): from 46 s to 4.2 min (both of those: bands at 94 k-points) on 16 vCPUs (Intel Xeon), summing to 8.7 min.", "BoltzTraP2, band interpolation and Boltzmann transport, 3 runs (18 atoms, 16 bands): from 22 s (279 irreducible k-points) to 23 s (513 irreducible k-points) on 4 vCPUs (AMD EPYC), summing to 67 s.", "BoltzTraP2, band interpolation and search for valleys (18 atoms, 16 bands, 145 irreducible k-points): 3 s on 4 vCPUs (AMD EPYC).", "Together these used 5.8 vCPU-hours."]}}